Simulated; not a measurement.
{"formula": "Au3Zn2In2", "space_group": "C2/m", "property": "electric field gradients and quadrupole couplings", "method": {"name": "r²SCAN", "program": "dft", "known_error": "These runs use's own PAW data, which differ from the ground state's."}, "notes": ["The gradients are for atoms at rest. Vzz is the tensor's principal value of largest size. A coupling is the size of eQVzz/h, for the isotope's tabulated quadrupole moment Q (Stone, IAEA, INDC(NDS)-0833, 2021). A site's number counts its element's sites in the structure's order.", "Spin–orbit coupling is left out, which can move the gradients at and beside Au and In. In our tests it moved some heavy elements' by next to nothing, and Bi's in Bi₂Se₃ by over half."], "caution": "Some of these results are doubtful; see the notes after them.", "values": {"sites": {"Au1": {"Vzz_1e21_V_per_m2": -15.9, "asymmetry": 0.86, "Vzz_axis": "towards a neighbouring Au", "isotope": "197Au", "quadrupole_coupling_size_MHz": 210, "highest_NQR_line_MHz": 117}, "Au2": {"Vzz_1e21_V_per_m2": 8.35, "asymmetry": 0.92, "Vzz_axis": "at 87° to its shortest bond (to Zn)", "isotope": "197Au", "quadrupole_coupling_size_MHz": 110, "highest_NQR_line_MHz": 62.6}, "Zn": {"Vzz_1e21_V_per_m2": 3.08, "asymmetry": 0.74, "isotope": "67Zn", "quadrupole_coupling_size_MHz": 9.07, "highest_NQR_line_MHz": 2.5}, "In": {"Vzz_1e21_V_per_m2": -4.14, "asymmetry": 0.86, "isotope": "115In", "quadrupole_coupling_size_MHz": 77.4, "highest_NQR_line_MHz": 12.1}}}, "structure": {"cell": {"a": 7.567, "b": 4.633, "c": 7.856, "beta": 102.84}, "sites": [["Au", "2a", 0, 0, 0], ["Au", "4i", 0.2332, 0, 0.756], ["Zn", "4i", 0.3815, 0, 0.1151], ["In", "4i", 0.1459, 0, 0.3827]], "relaxed_in": "r²SCAN", "starting_structure": "a calculated one from the Alexandria database"}, "ground_state": {"method": "r²SCAN", "program": "dft", "energy_above_hull_meV_per_atom": 72, "magnetic_order": "none"}, "notes_on_the_results": {"notes": ["At Au2, a coarser mesh of k-points changes the gradient by 5%.", "By Löwdin's projections in the DFT code, Au1's d orbitals hold 9.75 electrons, and dxy + dx²−y² − (dxz + dyz)/2 − dz² is +0.01, with z along the axis of Vzz; Au2's d orbitals hold 9.69 electrons, and dxy + dx²−y² − (dxz + dyz)/2 − dz² is 0.00, with z along the axis of Vzz. These counts move charge from anions to cations, so they compare only between sites with like neighbours, and to about 0.03 electron. A positive imbalance makes Vzz more positive, but uneven p orbitals, which aren't counted, often outweigh it.", "The gradient at Au1 and Au2 is less sure than the known error says. Those of linear gold(I) were 11 to 38% too small, and those of square-planar gold(III) up to 1.9 mm/s off, most of all where the measured one is near zero.", "At Zn and In, a coarser mesh of k-points may change the gradient by up to a quarter, or by 0.04 × 10²¹ V/m² where it is small.", "Where the asymmetry is near 1, Vzz's sign and axis say little."]}, "run_times": {"this_property": ["r²SCAN single point with electric field gradients (7 atoms, 2,880 k-points): 47 s on 16 vCPUs (Intel Xeon).", "r²SCAN single point with electric field gradients on a coarser k-mesh as a check (7 atoms, 1,372 k-points): 72 s on 4 vCPUs (Intel Xeon).", "r²SCAN single point (7 atoms, 675 k-points): 12 s on 16 vCPUs (AMD EPYC).", "Together these used 21 vCPU-minutes."]}}